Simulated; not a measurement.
{"formula": "TiCoIr6", "space_group": "P4/mmm", "property": "magnetocrystalline anisotropy and orbital moments", "method": {"name": "r²SCAN with spin–orbit coupling, in the projected form, by second variation, summed by tetrahedra", "program": "dft", "known_error": "On 20 ferromagnetic metals in our tests, given their measured structures and orders, it had the measured easy direction for 16 and the anisotropy constant within a factor of two for 10, but another order can reverse its sign. r²SCAN has no unique form for spins that can tilt. On 60 random magnets with small cells, in the DFT code but with smearing, older PAW data and coarser k-meshes, the spin–orbit part in its multicollinear form, which we trust less, differed from the projected form's by a median of 21%, and had the other sign for 6. In the projected form, second variation came within 10% of self-consistent runs for 56 of the 58 of those that had both."}, "notes": ["With so heavy an element, second variation can be a third off a self-consistent result.", "The anisotropy is for 0 K, and includes the dipolar energy. We haven't tested the orbital moments against measurements.", "The remaining notes are on the crystal's structure and ground state.", "r²SCAN puts the magnetic metals Cr, Fe and Co too low in energy beside many of their compounds, so one that has been made can seem unstable, most of all where that element is among its competing phases.", "r²SCAN can give a metal moments that are too large, or that the real one lacks, and can choose the wrong order."], "values": {"anisotropy_constant_MJ_per_m3": 0.12, "anisotropy_energy_meV_per_magnetic_atom": 0.085, "easy_axis": "c", "direction_is_clear_of_the_k_point_error": false, "orbital_moments_μB": {"spins along c": {"Co": 0.109}, "spins along a": {"Co": 0.081}}}, "structure": {"cell": {"a": 5.401, "c": 3.825}, "sites": [["Ti", "1a", 0, 0, 0], ["Co", "1c", 0.5, 0.5, 0], ["Ir", "2f", 0, 0.5, 0], ["Ir", "4k", 0.2547, 0.2547, 0.5]], "relaxed_in": "r²SCAN", "starting_structure": "a calculated one from the Alexandria database"}, "ground_state": {"method": "r²SCAN", "program": "dft", "energy_above_hull_meV_per_atom": 53, "magnetic_order": "antiferromagnetic"}, "notes_on_the_results": {"notes": ["In the calculated order, spins are opposed in all of the Co–Co pairs at 3.83 Å and in all at 5.40 Å. The real crystal's pattern can be another.", "Spin–orbit coupling is added to the collinear state by second variation. In r²SCAN the spin moments within atomic spheres are Co ±2.18 μB.", "The easy axis comes out as c. Spins at right angles to it, along a, cost 0.085 meV per magnetic atom more, so K = 0.122 MJ/m³, to within about 0.084 from the k-points and how they are summed. Within the plane, a is easier than [110] by 0.176 meV per magnetic atom. K is too near its error, so which direction is easier isn't settled.", "In meV per magnetic atom, the energy along a less that along c is made of +0.208 from spin–orbit coupling in second variation with smearing, −0.117 from removing the smearing and −0.007 from the dipolar fields between the atoms (without a sample's shape). Half the change in each element's spin–orbit energy is Ti +0.013, Co +0.074, Ir −0.308. That splits what two elements cause together equally between them, and would add up to the first part if second order were exact. Here the shares add up to −0.220, which is far from it, so they are at best a rough guide to which element causes the anisotropy.", "Orbital moments are means over a site's atoms, projected on orthogonalised (Löwdin) atomic orbitals, in second variation, and positive where parallel to the atom's spin.", "The dipolar part is summed over the spin density of the run without spin–orbit coupling. It leaves out each atom's field on itself, taking an atom to be all the points that lie nearest to it.", "In its projected form, r²SCAN sees the spin density only along the direction that is being tested, so a tilt of the spins away from that direction has no exchange field.", "By the DFT code's own check, second variation's spin–orbit part may be off even in sign, through terms of higher order in the coupling or too coarse a k-mesh.", "The finest k-mesh has 5,832 points. The directions' energies are summed on it by tetrahedra, which have no smearing but converge more slowly with the k-mesh. The density, the spin and orbital moments and the elements' shares have a Gaussian smearing of 0.1 eV. The PAW data and the cutoff, of 627 eV, are the defaults of the DFT code."]}, "run_times": {"this_property": ["r²SCAN single point (16 atoms, 6×6×6 k-mesh, spin-polarised): 71 s on 8 vCPUs (Intel Xeon).", "NumPy and SciPy, dipolar sum over the spin density: 12 s on 8 vCPUs (Intel Xeon).", "r²SCAN single point with force-theorem magnetic anisotropy, continued from the converged state, 2 runs (16 atoms, 6×6×6 k-mesh, spin-polarised): 9.2 min (12×12×12 k-mesh for the non-self-consistent bands) and 21 min (18×18×18 k-mesh for the non-self-consistent bands) on 8 vCPUs (Intel Xeon).", "Together these used 4.2 vCPU-hours."]}}